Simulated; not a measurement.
{"formula": "C10H8AgN3O2", "space_group": "P2/c", "property": "relaxed structure and formation energy", "method": {"name": "r²SCAN+rVV10", "program": "dft", "known_error": "On molecular and organic crystals with hydrogen in our tests, none with a Hubbard U, it put 14 formation energies 0.1 eV per atom below their measured enthalpies, and made volumes 5% too small, on average. Its competing phases and elements may have used one too. Put on one zero, their energies agreed within 0.13 meV per atom in nine of ten, but about one magnetic run in fifty ended in another state."}, "notes": ["The hull is built from a list of measured and predicted phases of these elements, in the same method. Most of those were relaxed by a learned potential and then loosely by DFT, which in a few left the potential's cell as it was.", "In our tests the cohesive energies of 22 transition metals missed by 0.4 eV per atom on average, and a compound carries its elements' errors in proportion.", "The formation energy leaves out zero-point energy, which matters with so much hydrogen.", "An organic compound can lie far above the hull and still keep, since its bonds change only over high barriers.", "The groups are judged by their atoms' distances, and leave out bonds to metals.", "A label such as C1 counts that element's sites, in the structure's order.", "The formation energy is relative to fcc Ag, graphite, O₂ molecules, N₂ molecules and H₂ molecules.", "Our list of phases has no other structure of this formula, so none was compared.", "r²SCAN+rVV10 puts Cu's and Ag's filled d levels too high, so such a compound's gap is typically 0.6 to 1.1 eV too narrow, and can close."], "values": {"formation_energy_eV_per_atom": -0.013, "energy_above_hull_meV_per_atom": 364, "cohesive_energy_eV_per_atom": 4.97, "band_gap_eV": 1.04, "gap_is_direct": false, "least_direct_gap_eV": 1.19, "density_g_per_cm3": 2.19, "volume_Å3_per_atom": 9.8, "magnetic_order": "none", "covalent_groups_of_non_metals_per_formula_unit": {"C10H8N2": 1, "NO2": 1}, "dimensions_of_bonding": 1, "is_polar": false, "nearest_neighbours_Å": {"C–H": 1.08, "O–N": 1.25, "C–N": 1.34, "C–C": 1.38, "Ag–N": 2.22}, "neighbours": {"Ag": "3 N (2 at 2.22 and 1 at 2.80 Å, the nearest two 175° apart) and 2 O at 2.65 Å [1 more N at 3.09 Å]", "C1 and C2": "1 H at 1.09 Å, 1 N at 1.34 Å and 1 C at 1.38 to 1.39 Å (N–C–C 123°)", "C3 and C4": "1 H at 1.08 to 1.09 Å and 2 C at 1.38 to 1.40 Å (C–C–C 119°)", "C5": "3 C (1 at 1.39, 1 at 1.40 and 1 at 1.47 Å)", "O": "1 N at 1.25 Å and 1 Ag at 2.65 Å (N–O–Ag 98°)", "N1": "2 O at 1.25 Å (116° apart) and 1 Ag at 2.80 Å", "N2": "2 C at 1.34 Å (118° apart) and 1 Ag at 2.22 Å", "H1, H2, H3 and H4": "1 C at 1.08 to 1.09 Å"}, "shortest_distances_of_other_pairs_Å": {"Ag–C": 3.1}, "lowest_mixture_of_other_formulas": [{"formula": "NH4CH2O2N", "space_group": "Ibam", "share_of_atoms": 0.458, "formation_energy_eV_per_atom": -0.731, "structure_is_from": "the Materials Project"}, {"formula": "C", "share_of_atoms": 0.365}, {"formula": "NH3", "space_group": "P2_13", "share_of_atoms": 0.083, "formation_energy_eV_per_atom": -0.365, "structure_is_from": "the Materials Project"}, {"formula": "C3H6N6", "space_group": "P2_1/c", "share_of_atoms": 0.052, "formation_energy_eV_per_atom": -0.23}, {"formula": "Ag", "share_of_atoms": 0.042}], "energy_above_that_mixture_meV_per_atom": 364}, "measured": ["Measured at 220 K: a = 7.293 Å, b = 6.087 Å, c = 12.153 Å and β = 112.93° (New Journal of Chemistry, 1999; COD 7051392). The relaxed volume is 5.3% smaller. In the measured cell, the relaxed fractional coordinates put every atom but H within 0.16 Å of its measured place, and every H within 0.32 Å. A measured place of H is often rough, above all where it was found with X-rays, which hardly see H and put it too near the atom that it is bonded to.", "Measured: volume 10.35 Å³/atom (220 K, diffraction)."], "structure": {"cell": {"a": 7.337, "b": 5.896, "c": 11.47, "beta": 108.52}, "sites": [["Ag", "2e", 0, -0.0019, 0.25], ["C", "4g", 0.203, 0.1611, 0.5165], ["C", "4g", 0.3008, 0.2002, 0.9903], ["C", "4g", 0.3212, 0.1676, 0.6376], ["C", "4g", 0.4229, 0.2086, 0.1102], ["C", "4g", 0.4354, 0.0208, 0.1862], ["O", "4g", 0.1419, 0.4092, 0.2448], ["N", "2e", 0, 0.5224, 0.25], ["N", "4g", 0.1922, 0.0187, 0.9434], ["H", "4g", 0.1111, 0.3036, 0.4759], ["H", "4g", 0.2882, 0.3424, 0.9281], ["H", "4g", 0.3186, 0.3163, 0.6929], ["H", "4g", 0.5122, 0.3562, 0.1435]], "relaxed_in": "r²SCAN+rVV10", "before_relaxation": {"source": "a measured one from the Crystallography Open Database", "space_group": "P2/c", "cell": {"a": 7.293, "b": 6.087, "c": 12.153, "beta": 112.93}, "sites": [["Ag", "2e", 0, 0.0232, 0.25], ["C", "4g", 0.2029, 0.1725, 0.5125], ["C", "4g", 0.2974, 0.1807, 0.9937], ["C", "4g", 0.3211, 0.1766, 0.6327], ["C", "4g", 0.419, 0.19, 0.1131], ["C", "4g", 0.4343, 0.008, 0.1865], ["O", "4g", 0.1415, 0.4259, 0.2463], ["N", "2e", 0, 0.5339, 0.25], ["N", "4g", 0.1896, 0.0021, 0.9422], ["H", "4g", 0.1277, 0.2982, 0.4779], ["H", "4g", 0.2893, 0.3048, 0.946], ["H", "4g", 0.3257, 0.3028, 0.6783], ["H", "4g", 0.4918, 0.3184, 0.1454]]}}, "notes_on_the_results": {"notes": ["DFT reaches this structure both by itself and after a learned potential has taken the relaxation's first steps. No distortion of lower symmetry was looked for, except any that an order of spins or orbitals brings, so the crystal may be unstable against one.", "Its volume ends 5% smaller than in the measured structure from which it began. The calculation leaves out thermal and zero-point expansion.", "The strongest bonds, judged by their lengths, form chains, and the shortest contact between those is O–H at 2.27 Å. Between atoms other than H it is Ag–N at 2.80 Å.", "No moments survive from a start with parallel spins.", "The band gap is indirect, from the zone-boundary point k = (0.5, 0, 0) to the zone-boundary point k = (0.5, 0.5, 0). The least direct gap lies at the zone-boundary point k = (0.5, 0, 0). Here k is in the reciprocal axes of the conventional cell."]}, "run_times": {"relaxation_and_ground_state": ["The learned potential PET-MAD, first guess at the structure, which DFT may not use (48 atoms): 21 s on 4 vCPUs (Intel Xeon).", "r²SCAN+rVV10 single point, 2 runs (48 atoms, spin-polarised): 11 s (18 k-points) and 15 s (24 k-points) on 16 vCPUs (AMD EPYC).", "r²SCAN+rVV10 relaxation, 5 runs (48 atoms): from 12 s (36 k-points, 2 steps) to 48 s (36 k-points, 18 steps) on 16 vCPUs (AMD EPYC), summing to 1.9 min.", "r²SCAN+rVV10 single point with band energies, 2 runs (48 atoms, 24 k-points): 14 s (bands at 41 k-points) and 16 s (bands at 63 k-points) on 16 vCPUs (AMD EPYC).", "Together these used 46 vCPU-minutes."]}}